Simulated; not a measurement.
{"formula": "AgS2O6F2", "space_group": "P2_1/c", "property": "vacancy", "of": {"defect": "S vacancy", "site": ["S", "4e", 0.1467, 0.2193, 0.3306], "charge": 0}, "method": {"name": "r²SCAN supercell, relaxed in a fixed cell", "program": "dft", "known_error": "In 25 pure metals the vacancy's energy was 0.3 eV from the measured one on average and up to 1.1 eV off, and five vacancies other than O's in compounds with a gap were 0.2 to 1.1 eV too low; no alloy or metallic compound was checked, and of magnetic compounds only two oxides, whose O vacancies were 0.3 and 0.9 eV too high."}, "notes": ["It is in a ferromagnetic supercell of 88 atoms that repeats every 10.6 Å.", "In the compound the chemical potential of S is at most its element's, and wherever it is lower, the vacancy costs less by as much.", "Only the neutral defect was calculated, though in a crystal with a gap a charged one may cost less.", "An element's sites are numbered in the order in which the structure lists them.", "The remaining notes are on the crystal's structure and ground state.", "r²SCAN can choose the wrong magnetic order, or give one to a crystal that really has none."], "caution": "Some of these results are doubtful; see the notes after them.", "values": {"formation_energy_with_its_atom_put_in_its_element_eV": 7.66, "the_same_with_no_atom_moved_eV": 13.62, "element_as": "orthorhombic S₈ (space group Fddd)", "change_of_net_moment_muB": 0.0}, "structure": {"cell": {"a": 10.24, "b": 7.819, "c": 8.965, "beta": 113.46}, "sites": [["Ag", "2a", 0, 0, 0], ["Ag", "2d", 0.5, 0, 0.5], ["S", "4e", 0.1467, 0.2193, 0.3306], ["S", "4e", 0.344, 0.7344, 0.2034], ["O", "4e", 0.0255, 0.2045, 0.174], ["O", "4e", 0.1465, 0.1186, 0.9108], ["O", "4e", 0.2101, 0.6906, 0.6798], ["O", "4e", 0.282, 0.1744, 0.3311], ["O", "4e", 0.3515, 0.6641, 0.0567], ["O", "4e", 0.4709, 0.6641, 0.7957], ["F", "4e", 0.114, 0.0833, 0.4392], ["F", "4e", 0.3585, 0.5747, 0.3134]], "relaxed_in": "r²SCAN", "starting_structure": "a calculated one from the Materials Project"}, "ground_state": {"method": "r²SCAN", "program": "dft", "energy_above_hull_meV_per_atom": 0, "magnetic_order": "ferromagnetic", "kind_of_order_is_decided_in_this_method": false}, "notes_on_the_results": {"notes": ["Those differ slightly, which adds to the error of any difference between the runs, and can by itself fail a check.", "Of the sites that DFT relaxed, the cheapest is S1.", "Relaxing moves the nearest atoms: 3 O by between 0.10 Å inwards and 0.16 Å outwards; 1 F by 0.29 Å inwards. That counts only the distance from the site, and the whole move is up to 2.63 Å. The distances that shorten by 0.4 Å or more, to under 3.6 Å, are 1 O–O from 2.45 to 1.20 Å, 1 F–O from 2.38 to 1.39 Å, 1 Ag–O from 3.49 to 2.98 Å, 1 Ag–F from 3.58 to 2.91 Å, 1 Ag–O from 4.54 to 3.38 Å, 1 O–O from 3.61 to 2.96 Å and 8 more, which may include new bonds.", "The crystal's gap in r²SCAN is 0.66 eV, and the vacancy leaves 1.0 electrons in it, about 0.2 eV above the valence band.", "A learned potential (PET-OMat) gave DFT its first guesses. It also pushed the atoms around this vacancy to look for other minima, and the lowest that it reached in that way led DFT to a higher form. 20 further starting structures for DFT had a new bond or two between the vacancy's anions, or one anion moved into the empty site. Those that finished gave no clearly lower form. Also relaxed: S2 from a pushed guess, 0.06 eV higher (its largest move is F's 2.62 Å, its shortest new contact is O–O at 1.24 Å and its highest filled level lies about 0.3 eV above the valence band); S1 from the undistorted crystal, 0.09 eV higher (its largest move is O's 2.05 Å, its shortest new contact is O–O at 1.20 Å and its highest filled level lies about 0.5 eV above the valence band); S2 from its first guess, 0.10 eV higher (its largest move is F's 1.62 Å, its shortest new contact is O–O at 1.20 Å and its highest filled level lies about 0.5 eV above the valence band); S2 from a starting structure with bonded anions, 0.14 eV higher; S2 from a starting structure with an anion in the empty site, 0.18 eV higher; S2 from a starting structure with bonded anions, 0.26 eV higher; S1 from a pushed guess, 0.26 eV higher; S1 from a starting structure with bonded anions, 0.37 eV higher; S1 from a starting structure with bonded anions, 0.89 eV higher; S1 from a starting structure with an anion in the empty site, 1.12 eV higher; S2 from a starting structure with an anion in the empty site, 1.20 eV higher; S2 from a starting structure with an anion in the empty site, 4.04 eV higher; and 2 more. The calculation didn't finish for further starting structures for S1 and a second starting structure for S2, which might be lower.", "The remaining notes are on the crystal's structure and ground state.", "The magnetic order is undecided, since the lowest states are too close to rank with confidence.", "Without a U, the gap in r²SCAN of a compound with moments on an open d shell can be several times too narrow."]}, "run_times": {"this_property": ["The learned potential PET-OMat, relaxations of a supercell with a vacancy (87 atoms, 2 defect positions): 5.5 min on 16 vCPUs (AMD EPYC).", "r²SCAN relaxation in a fixed cell, 26 runs (12 k-points, spin-polarised): from 1.8 min (87 atoms, 9 steps) to 20 min (87 atoms, 25 steps) on 16 vCPUs, summing to 4.0 h.", "r²SCAN single point, 28 runs (spin-polarised): from 15 s (44 atoms, 24 k-points) to 8.6 min (87 atoms, 36 k-points) on 16 vCPUs, summing to 66 min.", "r²SCAN single point, with its SCF unconverged (87 atoms, 12 k-points, spin-polarised): 12 min on 16 vCPUs (Intel Xeon).", "r²SCAN single point (87 atoms, 12 k-points, spin-polarised): 26 min on 32 vCPUs (Intel Xeon).", "r²SCAN single point (87 atoms, 12 k-points, spin-polarised): 3.4 min on 16 vCPUs (AMD EPYC).", "r²SCAN relaxation in a fixed cell, with its SCF unconverged, 3 runs (87 atoms, 12 k-points, spin-polarised): from 16 min to 2.8 h (32 steps) on 16 vCPUs, summing to 3.6 h.", "r²SCAN relaxation in a fixed cell, unfinished, 3 runs (87 atoms, 12 k-points, spin-polarised): 5.0 h each on 32 vCPUs (Intel Xeon), summing to 15 h.", "r²SCAN relaxation in a fixed cell (87 atoms, 12 k-points, spin-polarised, 23 steps): 71 min on 16 vCPUs (Intel Xeon).", "Together these used 657 vCPU-hours.", "Its runs, timed or not, include those on the perfect crystal, but not any shared ones behind its element's energy."]}}